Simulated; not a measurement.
{"formula": "CaCO3", "space_group": "Pnma", "property": "point defect", "of": {"defect": "N on O's site", "site": ["O", "8d", 0.0884, 0.0258, 0.8195]}, "method": {"name": "r²SCAN supercell at one k-point, searched from several starting structures in PBEsol, corrected for its size, and set against HSE06's band edges", "program": "VASP 6.6.1, with our DFT code for the band edges and the permittivity, and pydefect 0.10.1 for the correction", "known_error": "Twenty-four acceptors' levels were 0.26 eV from measured ones on average, and mostly too deep; formation energies were 0.5 eV off for Schottky and Frenkel pairs, nearly all in halides, and a like calculation of neutral oxygen vacancies was 0.8 eV off."}, "notes": ["The remaining notes are on the crystal's structure and ground state.", "The gap in r²SCAN is typically 20 to 30% too narrow, by our tests."], "caution": "Some of these results are doubtful; see the notes after them.", "values": {"host_band_gap_eV": 6.22, "stable_charges": [0, -1], "further_charges_may_be_stable": true, "transition_levels": [{"charges": "0/-1", "above_valence_band_eV": 2.76, "below_conduction_band_eV": 3.45}], "formation_energy_with_fermi_level_at_valence_band_top_eV": {"0": 2.7, "-1": 5.46}, "formation_energy_with_fermi_level_in_mid_gap_eV": 2.35, "growth_for_these_energies": {"favours_the_defect": "most", "chemical_potentials_from_elements_at_0_K_eV": {"N": -1.03, "O": -2.86}, "in_equilibrium_with": ["elemental C", "N₂ gas at 1000 K and 1 bar", "solid CaO from the Materials Project"]}, "unpaired_electrons": {"0": 1, "-1": 0}, "capture_of_a_carrier": {"charge_before": 0, "captures": "electron", "zero_phonon_line_eV": 3.45, "relaxation_energy_eV": 1.41, "mean_phonon_energy_meV": 87, "huang_rhys_factor": 16.1, "classical_barrier_to_nonradiative_capture_eV": 0.74, "emission_peak_if_radiative_eV": 2.04, "emission_width_at_300_K_eV": 0.86}}, "structure": {"cell": {"a": 5.694, "b": 4.956, "c": 7.945}, "sites": [["Ca", "4c", 0.2404, 0.25, 0.0848], ["C", "4c", 0.0866, 0.25, 0.7377], ["O", "4c", 0.0972, 0.25, 0.5769], ["O", "8d", 0.0884, 0.0258, 0.8195]], "relaxed_in": "r²SCAN", "starting_structure": "a measured one from the Crystallography Open Database"}, "ground_state": {"method": "r²SCAN", "program": "our DFT code", "energy_above_hull_meV_per_atom": 0, "magnetic_order": "none"}, "notes_on_the_results": {"notes": ["Charges from +1 to −1 were calculated, in a supercell of 80 atoms whose images lie 9.9 Å apart. There, at one mean-value k-point, away from Γ, VASP relaxed ten defect structures with PBEsol, and then, with r²SCAN, the best at each charge that the defect held. A relaxation stops, often at its first step in the second functional, once it is predicted to gain under 4 meV more in the first or 8 meV in the second, and that gain is counted. One that runs out of steps may have up to 50 meV left. The size correction (after Kumagai and Oba) uses a static permittivity of 6.9 to 12.1 by axis. Of two sites it is on the one that is lowest at a charge of −1, by 0.02 eV in PBEsol. Its other charges were started only there, and on another site its levels may differ.", "Aligned by the mean electrostatic potential, HSE06's valence-band top lies 0.87 eV below r²SCAN's, and its conduction-band bottom 0.48 eV above r²SCAN's, whose gap is 4.86 eV with the supercell's settings. Unless it is said below, a deep level stays put while those edges move, so its depth changes by that edge's shift.", "At a charge of −1, it has 1 C at 1.28 Å, where O had 1 C at 1.29 Å. At a charge of 0, with one unpaired electron and 70% of the atoms' spin on one N, it has 1 C at 1.30 Å, where O had 1 C at 1.29 Å. At a charge of +1, it has 1 C at 1.29 Å, where O had 1 C at 1.29 Å.", "At a charge of 0 the defect can capture an electron from the conduction-band bottom, which frees 3.45 eV. The atoms then move, by 2.4 amu^½ Å in mass-weighted distance, and give 1.41 eV to phonons, so the emission peaks at 2.04 eV. Of that relaxation, 0.52 eV is the correction for the cell's size, mostly for the ions' polarisation beyond it. The motion and its forces are only those within the cell. By the forces that set off that motion, the phonons' mean energy is 87 meV, and so the Huang–Rhys factor is 16. That makes the band 0.83 eV wide at half its height in the cold, and 0.86 eV at 300 K. The two states' parabolas cross 0.74 eV up, which is the classical barrier to capture without light. Any error in HSE06's gap passes into these energies. Stiff modes rule the phonons' mean energy, so the Huang–Rhys factor is a lower bound. The electron is taken from its band's edge, though by this method it first traps itself in this crystal, by 1.18 eV, which would lower the zero-phonon line by as much. In our tests in GaN, this method's emission peaks were 0.15 to 0.9 eV too low.", "At a charge of +1, but for the move of the valence-band top to HSE06's, holes are bound hardly more deeply than in the perfect crystal, if at all, and may lie on the host. So that charge isn't counted. Whether a charge more positive than 0 is stable isn't known, since that turns on an energy that this method can't give.", "These numbers aren't settled, and are only for information. With the Fermi level at the valence-band top, the formation energy came out at 2.37 eV at a charge of +1. Counted from the valence-band top, the runs put the level (+1/0) at 0.33 eV.", "N₂ and O₂ are taken as no richer than at 1000 K and 1 bar, and all else is at 0 K. With the Fermi level less than 0.75 eV below the conduction-band bottom its energy is below zero, so it would form until it had pushed the Fermi level back.", "Only the nearest neighbours are listed, so longer bonds may be left out. HSE06 often makes so wide a gap too narrow, by a few tenths of an eV or, in the widest, by over 2 eV, so levels may lie further from one edge or both than is given, and one just inside the true gap may be missed. The edges' error also passes into the formation energies of charged states, and of those with a shallow or localised carrier."]}, "run_times": {"this_property": ["Our DFT code, r²SCAN single point (20 atoms, 54 k-points): 15 s on 4 vCPUs (Intel Xeon).", "Our DFT code, HSE06 single point with band energies (20 atoms, 24 k-points, bands at 1 k-point): 47 s on 16 vCPUs (Intel Xeon).", "Our DFT code, r²SCAN single point with band energies (20 atoms, 90 k-points, bands at 4 k-points): 27 s on 4 vCPUs (Intel Xeon).", "Our DFT code, r²SCAN DFPT Γ-point phonons, permittivity and Born charges with their ground state (20 atoms, 54 k-points, further k-points of its own for the field's response): 48 s on 16 vCPUs (Intel Xeon).", "pydefect, finite-size charge corrections, 11 runs: 2 to 4 s each on 4 vCPUs, summing to 28 s.", "Its runs, timed or not, include those on the perfect crystal, and any on an element, but not those behind its hull of competing phases."]}}